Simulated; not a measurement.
{"material": "amorphous Ge₃₅Te₅₀Se₁₅", "nominal_atomic_percent": {"Ge": 35.0, "Se": 15.0, "Te": 50.0}, "how_its_cells_were_made": "A learned potential (a NEP) cooled 6 melts of about 100 atoms (starting temperature 1200 K) at 0.7 K/ps, under 0.3 GPa, and another, PET-MAD, annealed them. VASP, in r²SCAN+rVV10 without spin, then relaxed each glass's atoms and volume at 0 K. The melts were cooled under a load, which was chosen to bring six trial glasses near their measured densities. So fast a quench leaves more disorder than a real glass has, and the composition may really crystallise or unmix.", "cells": 6, "density": {"method": "The volume that VASP's r²SCAN+rVV10 gave after the learned potential's quench.", "known_error": "It was about 4% under the measured density in 32 chalcogenide glasses and films.", "g_per_cm3": 5.2}, "thermal_conductivity": {"method": "Calculated by the harmonic theory of Allen and Feldman, in r²SCAN+rVV10 without spin, by our plane-wave PAW DFT code. That relaxed each cell's atoms again at its volume, to 0.003 eV/Å, and found its force constants by perturbation theory, at 300 eV and Γ. They were interpolated to 4×4×4 wavevectors, with the long-ranged forces of the Born charges. Those forces are left out in cells 1, 2, 4 and 6, where the filled and empty levels at that k-point, which may be a defect's, lie within 0.5 eV, and the levels there are smeared by 0.05 eV. A mode's diffusivity sums its couplings to the others by the heat flux, and we gave that sum's delta function a Gaussian's standard deviation of 0.31 to 0.32 meV, which is four spacings of the lower half of the modes. The modes have Bose–Einstein statistics, and the structure is frozen at every temperature. Anharmonicity, the long free paths of sound waves, any electrons' heat and a film's interfaces are left out.", "known_error": "It usually reads low, and it failed its check on changes. For about 35 chalcogenide glasses and films at room temperature, it gave a median of about 0.75 of the measured value, and 0.6 to 1.15 for eight in ten. Most bulk selenides read about 0.7, as did Ge₂Sb₂Te₅, the best-measured film, while one laboratory's films and two Te-rich glasses mostly read high. It followed the changes among bulk Ge–Ga–Se glasses, but among like tellurides it did worse than assuming none. Other temperatures are unchecked, and many such glasses soften or crystallise below 600 K.", "numerical_tests": "In tests on about ten chalcogenide cells, another k-point moved the value at 300 K by up to 4%, and the recommended 500 eV by about 1% at most. Leaving out the Born charges' forces lowered it by 2 to 6%. VASP's force constants, with our own sum, gave 7% more in one cell. Twice the atoms moved GeSe₂'s by −1 ± 3%.", "cautions": ["Some of these results are doubtful; see the notes after them."], "at_300_k_w_per_m_k": 0.142, "its_standard_error_over_the_cells": 0.003, "by_cell_at_300_k_w_per_m_k": {"1": 0.145, "2": 0.145, "3": 0.134, "4": 0.151, "5": 0.147, "6": 0.131}, "thermal_diffusivity_at_300_k_mm2_per_s": 0.115, "by_temperature_w_per_m_k": {"100 K": 0.133, "150 K": 0.138, "200 K": 0.141, "250 K": 0.142, "300 K": 0.142, "400 K": 0.143, "500 K": 0.143, "600 K": 0.143}, "notes_on_the_results": {"cautions": ["In cell 4, some interpolated modes away from Γ are imaginary, and are left out."]}}, "minimum_thermal_conductivity": {"method": "Cahill and Pohl's formula, for comparison, with the speeds of sound from Voigt's averages of VASP's r²SCAN+rVV10 elastic constants. For those a learned potential proposed how the ions follow a strain.", "known_error": "It reads high. For about 35 chalcogenides, the value at 300 K was a median 1.3 times the measured one, and 1.1 to 2.1 for eight in ten. Such cells' Young's moduli average about 14% under the measured ones, so the speeds are probably a little low.", "longitudinal_and_transverse_speeds_km_per_s": [2.37, 1.31], "at_300_k_w_per_m_k": 0.27, "at_high_temperature_w_per_m_k": 0.27}, "thermodynamics": {"method": "Our harmonic sums over the same r²SCAN+rVV10 modes of our DFT code, at constant volume.", "known_error": "They weren't checked against measurements. They leave out anharmonicity, expansion, the glass transition and the configurational entropy.", "heat_capacity_j_per_g_k": {"100 K": 0.188, "150 K": 0.215, "200 K": 0.228, "250 K": 0.234, "300 K": 0.238, "400 K": 0.242, "500 K": 0.243, "600 K": 0.244}, "vibrational_entropy_at_300_k_j_per_k_and_mole_of_atoms": 45.1, "zero_point_energy_mev_per_atom": 22.2}, "vibrations": {"method": "Our sums over the same harmonic r²SCAN+rVV10 modes and Allen–Feldman diffusivities of our DFT code, with the cells pooled. A participation ratio is 1 where all atoms share a mode's energy equally.", "known_error": "They weren't checked against measurements. In four cells of various glasses, VASP's wavenumbers agreed within about 5 cm⁻¹ (root mean square). So small a cell describes the lowest band poorly, and overstates a localised mode's participation ratio.", "columns": ["per cent of the modes", "their mean diffusivity in mm²/s", "per cent of the conductivity at 300 K", "their mean participation ratio at Γ", "per cent of the infrared intensity at Γ, by the Born charges of cells 3 and 5"], "by_wavenumber_per_cm": {"0 to 20": [2.5, 0.525, 11.7, 0.36, 1.0], "20 to 40": [10.2, 0.282, 26.0, 0.43, 3.7], "40 to 60": [14.0, 0.203, 25.5, 0.46, 5.1], "60 to 80": [14.5, 0.146, 19.0, 0.45, 7.3], "80 to 100": [10.9, 0.093, 9.1, 0.37, 7.7], "100 to 120": [5.6, 0.044, 2.2, 0.22, 6.3], "120 to 140": [6.1, 0.03, 1.6, 0.18, 6.4], "140 to 160": [5.8, 0.024, 1.2, 0.14, 7.7], "160 to 180": [5.2, 0.015, 0.7, 0.1, 8.5], "180 to 200": [5.2, 0.018, 0.8, 0.1, 11.1], "200 to 220": [5.9, 0.021, 1.0, 0.11, 11.9], "220 to 240": [6.3, 0.019, 1.0, 0.11, 10.7], "240 to 260": [3.8, 0.01, 0.3, 0.08, 5.7], "260 to 280": [2.4, 0.004, 0.1, 0.06, 4.5], "280 to 300": [1.4, 0.002, 0.0, 0.04, 1.6], "300 to 320": [0.2, 0.0, 0.0, 0.03, 0.9]}}, "run_times": ["r²SCAN+rVV10 relaxation, perturbation theory and Allen–Feldman sums in our DFT code, 4 runs (100 atoms): 1,029 to 2,705 s each on 16 vCPUs (AMD EPYC).", "r²SCAN+rVV10 relaxation, perturbation theory with a field and Allen–Feldman sums in our DFT code, 2 runs (100 atoms): 1,093 to 2,659 s each on 16 vCPUs (AMD EPYC)."]}